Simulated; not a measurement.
{"formula": "TiVPd4", "space_group": "Pmmm", "property": "magnetic moments under pressure", "method": {"name": "r²SCAN, from cells of slightly less and more volume with the shape and atoms relaxed, at 0 K", "program": "dft", "known_error": "In our tests of r²SCAN on three strongly magnetic metals, the net moment's fall with pressure was within 12% of the measured one in two of them, but three times too small in YFe₂, and in 29 crystals whose d ln m/d ln V was 1 or more, another meta-GGA found no magnetic order in half, and typically differed by a factor of two in the rest."}, "notes": ["The remaining notes are on the crystal's structure and ground state.", "r²SCAN can give a metal moments that are too large, or that the real one lacks, and can choose the wrong order."], "caution": "Some of these results are doubtful; see the notes after them.", "structure": {"cell": {"a": 2.832, "b": 3.721, "c": 8.416}, "sites": [["Ti", "1a", 0, 0, 0], ["V", "1h", 0.5, 0.5, 0.5], ["Pd", "2q", 0, 0, 0.3387], ["Pd", "2t", 0.5, 0.5, 0.1629]], "relaxed_in": "r²SCAN", "starting_structure": "a calculated one from the Open Quantum Materials Database"}, "values": {"log_moment_slope_with_log_volume": null, "hydrostatic_bulk_modulus_GPa": 172}, "ground_state": {"method": "r²SCAN", "program": "dft", "energy_above_hull_meV_per_atom": 58, "magnetic_order": "antiferromagnetic"}, "notes_on_the_results": {"notes": ["With 2% less and more volume (steps of 0.02 in ln V), and the shape and atoms relaxed, in the same magnetic order, the pressure changes by +3.61 and −3.25 GPa, which is a bulk modulus of 172 GPa. Each 1% of volume changes a by 0.61%, b by 0.00% and c by 0.38%.", "The integral of the spin density's size, which is 0.38 μB per atom, changes by −0.52% when squeezed and by +4.47% when stretched. Those make no single slope, as where the spin state changes. The squeezed side alone gives a d ln m/d ln V of 0.26 and the stretched side 2.23, and neither counts as a result."]}, "run_times": {"this_property": ["r²SCAN relaxation in a fixed cell, 8 runs (12 atoms, 486 k-points, spin-polarised): from 56 s to 2.4 min (both of those: 3 steps) on 16 vCPUs (Intel Xeon), summing to 12 min."]}}